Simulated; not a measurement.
{"formula": "TmNiC2", "space_group": "Amm2", "property": "surface energy and work function", "of": {"face": "(0 1 1)", "terminations": ["Tm, with C at 0.52 Å beneath it as cut", "Ni, with C at 0.56 Å beneath it as cut"]}, "method": {"name": "r²SCAN on a slab", "program": "our DFT code", "known_error": "In our r²SCAN tests, work functions were 0.2 eV too low on average and up to 0.7 (37 faces of 16 crystals), and five elements' mean surface energies within 21% of measurement; compounds' are untested."}, "notes": ["The slab has no spin, so any moment that Ni would take up at the face is left out.", "The surface stress is rough: in our test on one face of a metal, it went from 0.8 to 1.9 N/m with the mesh and the thickness.", "The cut breaks 30.8 Tm–Ni (2.90 to 2.91 Å), 15.4 Tm–C (2.62 Å) and 7.7 Ni–C (1.91 Å) bonds per nm², for the two new faces together.", "The slab's two sides differ, so its energy and stress are their means, and any pair of numbers is in the order of the terminations.", "The slab is bare and stoichiometric. A learned potential (PET-OMat) chose its cut and starting positions, from which r²SCAN relaxed it, with its middle held. A reconstruction may have been missed, and no other thickness was tried.", "The remaining notes are on the crystal's structure and ground state.", "Tm is calculated as trivalent, with its 4f electrons held in the core, so their moment and levels are left out. Its PAW file is pslibrary's, regenerated with an added f projector that was set by agreement with VASP."], "values": {"mean_surface_energy_J_per_m2": 2.23, "work_function_eV": [2.81, 3.71], "mean_tensile_surface_stress_averaged_over_directions_N_per_m": 1.1, "outer_atoms_move_out_from_slab_middle_A": [{"Tm": -0.2}, {"Ni": -0.16}]}, "structure": {"cell": {"a": 3.496, "b": 4.463, "c": 5.932}, "sites": [["Tm", "2a", 0, 0, 0], ["Ni", "2b", 0.5, 0, 0.3909], ["C", "4e", 0.5, 0.1535, 0.7005]], "relaxed_in": "r²SCAN", "starting_structure": "a calculated one from the Materials Project", "slab": {"atoms": 16, "thickness_A": 14.3, "surface_cell": {"a": 3.5, "b": 3.71, "gamma": 90.0}}}, "ground_state": {"method": "r²SCAN", "program": "our DFT code", "energy_above_hull_meV_per_atom": 0, "magnetic_order_without_4f_moments": "none"}, "notes_on_the_results": {"notes": ["Another cut of this face gives 2.29 J/m², as the mean of its two sides."]}, "run_times": {"this_property": ["The learned potential PET-OMat, first guess at the structure, which DFT may not use (4 atoms): 12 s on 4 vCPUs (AMD EPYC).", "The learned potential PET-OMat, screening and relaxations of candidate slabs, 3 runs (at most 112 atoms): from 45 s (1 face) to 2.7 min (12 faces) on 16 vCPUs (AMD EPYC), summing to 4.2 min.", "Our DFT code, r²SCAN relaxation in a fixed cell, 5 runs (cell with vacuum): from 22 s (16 atoms, 100 k-points, 5 steps) to 64 s (32 atoms, 60 k-points, 6 steps) on 16 vCPUs (AMD EPYC), summing to 3.8 min.", "Our DFT code, r²SCAN single point, 7 runs: from 24 s (8 atoms, 2,280 k-points) to 1.9 min (32 atoms, 120 k-points, cell with vacuum) on 16 vCPUs (AMD EPYC), summing to 6.0 min.", "Our DFT code, r²SCAN single point, 3 runs (4 atoms): from 21 s (4,275 k-points) to 79 s (4,290 k-points) on 4 vCPUs (AMD EPYC), summing to 2.4 min.", "Together these used 3.9 vCPU-hours.", "These runs were for 5 cuts of its faces together."]}}